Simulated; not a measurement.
{"formula": "LiHo3Ge2O8F2", "space_group": "C2/c", "property": "point defect", "of": {"defect": "S on F's site"}, "method": {"name": "HSE06 supercell at one k-point, with the atoms held where r²SCAN left them after a search in PBEsol, and corrected for its size", "program": "VASP 6.6.1, with our DFT code for the band gap and the permittivities, and pydefect 0.10.1 for the correction"}, "notes": ["Charges from +3 to −1 were calculated, in a supercell of 96 atoms whose images lie 11.6 Å apart. There, at one mean-value k-point, away from Γ, VASP relaxed 17 defect structures with PBEsol, and then, with r²SCAN, the best at each charge that the defect held. A relaxation stops, often at its first step in the second functional, once it is predicted to gain under 4 meV more in the first or 8 meV in the second, and that gain is counted. One that runs out of steps may have up to 50 meV left. The size correction (after Kumagai and Oba) uses a static permittivity of 11.4 to 16.5 by axis.", "The remaining notes are on the crystal's structure and ground state.", "Ho is calculated as trivalent, with its 4f electrons held in the core, so their moment and levels are left out. Its PAW file is pslibrary's, regenerated with an added f projector that was set by agreement with VASP.", "The gap in r²SCAN is usually too narrow, but the 4f levels that are left out, above all Pr's and Tb's, can really lie inside a wide gap, and make the real one narrower still."], "caution": "Some of these results are doubtful; see the notes after them.", "values": {"host_band_gap_eV": 6.18, "stable_charges": [3, 1, -1], "further_charges_may_be_stable": true, "transition_levels": [{"charges": "+3/+1", "above_valence_band_eV": 2.47, "below_conduction_band_eV": 3.71}, {"charges": "+1/-1", "above_valence_band_eV": 2.64, "below_conduction_band_eV": 3.54}]}, "structure": {"cell": {"a": 17.533, "b": 5.04, "c": 11.574, "beta": 130.71}, "sites": [["Li", "4c", 0.25, 0.25, 0], ["Ho", "4e", 0, 0.7104, 0.25], ["Ho", "8f", 0.1212, 0.2939, 0.1496], ["Ge", "8f", 0.1455, 0.2645, 0.4901], ["O", "8f", 0.0329, 0.4229, 0.4283], ["O", "8f", 0.1321, 0.0796, 0.9756], ["O", "8f", 0.1556, 0.4313, 0.3665], ["O", "8f", 0.2285, 0.4055, 0.6712], ["F", "8f", 0.0701, 0.0929, 0.6676]], "relaxed_in": "r²SCAN", "starting_structure": "a measured one from the Crystallography Open Database"}, "ground_state": {"method": "r²SCAN", "program": "our DFT code", "energy_above_hull_meV_per_atom": 7, "magnetic_order_without_4f_moments": "none"}, "notes_on_the_results": {"notes": ["VASP then ran HSE06 on five of the defect's structures and on the perfect cell, with the atoms held. Those are the states that were stable in r²SCAN or might become so, and the hybrid hasn't tested any other charge. The valence-band top is the perfect cell's highest level, moved by r²SCAN's step from its k-point to the true top, and the gap of 6.2 eV is HSE06's by our DFT code. The 4f electrons of Ho are held in the core, so any band edge, level or trapping that they would bring is left out.", "As the Fermi level rises through the gap, the defect's charge goes from +3 to +1, then −1. (+3/+1) lies 2.47 eV above the valence-band top and 3.71 eV below the conduction-band bottom. It takes more than one electron at once (negative U), and there the charge +2 lies 0.44 eV higher. (+1/−1) lies 2.64 eV above the valence-band top and 3.54 eV below the conduction-band bottom. It takes more than one electron at once, but there the charge 0 lies 0.05 eV higher, so near that a negative U isn't shown.", "Counting from the valence-band top, the study from r²SCAN's energies, in the same gap, has (+3/+1) at 2.41 eV; (+1/0) at 2.48 eV; (0/−1) at 2.65 eV.", "At a charge of −1, it has 3 Ho at 2.52 to 2.85 Å, 1 Li at 2.63 Å, 4 O at 2.82 to 3.05 Å and 1 Ge at 2.89 Å, where F had 2 Ho at 2.22 Å and 4 O at 2.80 to 3.17 Å, and lies 0.4 Å off the site. At a charge of +1, it has 1 O at 1.72 Å, where F had 2 Ho at 2.22 Å (of which 2 Ho are now 2.62 to 2.75 Å away), and lies 0.9 Å off the site, and 2 O atoms have moved 0.7 Å towards the defect's site. At a charge of +3, it has 2 O at 1.62 to 1.68 Å, where F had 2 Ho at 2.22 Å (of which 2 Ho are now 2.81 to 3.32 Å away), and lies 1.7 Å off the site.", "At a charge of +3, HSE06 leaves a force of 0.8 eV/Å, net of any in the perfect cell, on an atom, so that state might gain up to some tenths of an eV by relaxing.", "No charge more positive than +3 was calculated, though it may reach one, so a level may be missing. Only the nearest neighbours are listed, so longer bonds may be left out.", "HSE06 often makes so wide a gap too narrow, by a few tenths of an eV or, in the widest, by over 2 eV, so levels may lie further from one edge or both than is given, and one just inside the true gap may be missed."], "on_the_method": {"known_error": "Only two deep acceptors' levels were checked, which were 0.06 and 0.13 eV deeper than measured."}}, "run_times": {"this_property": ["Our DFT code, r²SCAN single point (32 atoms, 24 k-points): 35 s on 4 vCPUs (Intel Xeon).", "Our DFT code, HSE06 single point (32 atoms, 24 k-points): 2.0 min on 16 vCPUs (AMD EPYC).", "Our DFT code, r²SCAN single point with band energies (32 atoms, 72 k-points, bands at 4 k-points): 17 s on 16 vCPUs (Intel Xeon).", "Our DFT code, r²SCAN DFPT Γ-point phonons, permittivity and Born charges with their ground state (32 atoms, 24 k-points, 24-point k-mesh for the field's response in a reduced basis): 26 min on 16 vCPUs (Intel Xeon).", "pydefect, finite-size charge corrections, 22 runs: 2 to 3 s each on 4 vCPUs, summing to 49 s.", "Its runs, timed or not, include those on the perfect crystal, and the semilocal search for the defect's structures."]}}